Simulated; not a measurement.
{"formula": "Ag2SnSe2S", "space_group": "Cmc2_1", "property": "point defect", "of": {"defect": "Sn on Ag's site"}, "method": {"name": "r²SCAN+rVV10 supercell at one k-point, searched from several starting structures in PBEsol, corrected for its size, and set against HSE06's band edges", "program": "VASP 6.6.1, with our DFT code for the band edges and the permittivity, and pydefect 0.10.1 for the correction", "known_error": "This sort of defect wasn't checked systematically, but donors' levels deeper than 0.1 eV were 0.4 eV from measured ones on average, and anion vacancies' 0.6 eV; formation energies were 0.5 eV off for Schottky and Frenkel pairs, nearly all in halides, and a like calculation of neutral oxygen vacancies was 0.8 eV off."}, "notes": ["Charges from +3 to +1 were calculated, in a supercell of 48 atoms whose images lie 10.0 Å apart. There, at one mean-value k-point, away from Γ, VASP relaxed twelve defect structures with PBEsol, and then, with r²SCAN+rVV10, the best at each charge that the defect held. A relaxation stops, often at its first step in the second functional, once it is predicted to gain under 4 meV more in the first or 8 meV in the second, and that gain is counted. One that runs out of steps may have up to 50 meV left. The size correction (after Kumagai and Oba) uses a static permittivity of 10.4 to 13.2 by axis, from our DFT code's perturbation theory with r²SCAN. That functional gives this crystal a direct gap of only 0.35 eV, so the permittivity is a rough one, from a coarse k-mesh that avoids the points of high symmetry.", "The remaining notes are on the crystal's structure and ground state.", "r²SCAN+rVV10 puts Cu's and Ag's filled d levels too high, so such a compound's gap is typically 0.6 to 1.1 eV too narrow, and can close."], "caution": "Some of these results are doubtful; see the notes after them.", "structure": {"cell": {"a": 12.493, "b": 7.324, "c": 6.826}, "sites": [["Ag", "8b", 0.1465, 0.1598, 0], ["Sn", "4a", 0, 0.3315, 0.4779], ["Se", "8b", 0.1699, 0.178, 0.3801], ["S", "4a", 0, 0.3517, 0.8466]], "relaxed_in": "r²SCAN+rVV10", "starting_structure": "a calculated one from the Alexandria database"}, "values": {"host_band_gap_eV": 0.81, "stable_charges": [2, 1, 0], "further_charges_may_be_stable": true, "transition_levels": [{"charges": "+2/+1", "above_valence_band_eV": 0.01, "below_conduction_band_eV": 0.8}, {"charges": "+1/0", "above_valence_band_eV": 0.8, "below_conduction_band_eV": 0.01, "kind": "shallow donor"}], "formation_energy_with_fermi_level_at_valence_band_top_eV": {"+3": 0.6, "+2": 0.51, "+1": 0.52, "0": 1.32}, "formation_energy_with_fermi_level_in_mid_gap_eV": 0.92, "growth_for_these_energies": {"favours_the_defect": "most", "chemical_potentials_from_elements_at_0_K_eV": {"Sn": -0.95, "Ag": -0.1}, "in_equilibrium_with": ["the phases into which the crystal would decompose, in its place", "solid SnSe₂ from the Materials Project", "solid Ag₈SnSe₆ from the Materials Project", "solid AgSnSe₂ from the Materials Project"]}, "opposite_growth": {"chemical_potentials_from_elements_at_0_K_eV": {"Sn": -1.24, "Ag": -0.17}, "in_equilibrium_with": ["the phases into which the crystal would decompose, in its place", "solid SnSe₂ from the Materials Project", "solid AgSe₂ (structure by analogy)"], "adds_to_formation_energy_eV": 0.21}, "unpaired_electrons": {"+2": 1, "+1": 0}}, "ground_state": {"method": "r²SCAN+rVV10", "program": "our DFT code", "energy_above_hull_meV_per_atom": 39, "magnetic_order": "none"}, "notes_on_the_results": {"notes": ["Aligned by the mean electrostatic potential, HSE06's valence-band top lies 0.38 eV below r²SCAN+rVV10's, and its conduction-band bottom 0.22 eV above r²SCAN+rVV10's, whose gap is 0.21 eV with the supercell's settings. These values leave out spin–orbit coupling, which hardly changes the ground state's gap. Unless it is said below, a deep level stays put while those edges move, so its depth changes by that edge's shift.", "The level (+1/0) is shallow: no supercell had that charge, and a hydrogen-like model with a calculated band mass of 0.1 free-electron masses binds it by roughly 0.011 eV.", "At a charge of +2, with one unpaired electron and 75% of the atoms' spin on one Sn, three Se and one S, it has 3 Se at 2.67 to 2.72 Å and 1 S at 2.79 Å, where Ag had 1 S at 2.53 Å and 3 Se at 2.61 to 2.71 Å. At a charge of +1, it has 4 Se at 2.71 to 3.27 Å and 2 Ag at 3.07 to 3.22 Å, where Ag had 1 S at 2.53 Å and 3 Se at 2.61 to 2.71 Å (of which 1 S is now 4.27 Å away), and lies 2.0 Å off the site.", "These energies put the crystal 39 meV per atom above its competing phases of other formulas, so it is taken as level with them, which narrows the chemical potentials' range or fixes them.", "No run was made at a charge of 0, so a deeper state there isn't ruled out. No run was made at a negative charge, since the search stops where PBEsol shows no level of the defect's own for more electrons, so such a state isn't ruled out. That near the valence-band top, and at so high a charge, (+2/+1) may not lie in the gap at all, given the error of the correction for the cell's size.", "At a charge of +3, where it isn't stable, the last carriers may be the band's own, which only so small a cell holds near the defect. The level (+2/+1) lies inside r²SCAN's own valence band, and would leave the gap if it moved with that edge to HSE06's. At a charge of +1 it has moved so far that it is really an interstitial beside a vacancy. With so narrow a gap in r²SCAN the bands are far from parabolic, so the band mass is rough, and so is a shallow level's depth. Only the nearest neighbours are listed, so longer bonds may be left out."]}, "run_times": {"this_property": ["Our DFT code, r²SCAN single point, 2 runs (12 atoms): 26 s (36 k-points) and 39 s (120 k-points) on 4 vCPUs (Intel Xeon).", "Our DFT code, r²SCAN single point with band energies (12 atoms, 72 k-points, bands at 84 k-points): 13 s on 16 vCPUs (AMD EPYC).", "Our DFT code, r²SCAN single point with band energies, 2 runs (12 atoms): 22 s (64 k-points, bands at 4 k-points) and 36 s (72 k-points, bands at 8 k-points) on 4 vCPUs.", "Our DFT code, HSE06 single point with band energies, 2 runs (12 atoms, 60 k-points): 3.0 min (bands at 1 k-point) and 5.2 min (bands at 5 k-points) on 16 vCPUs (AMD EPYC).", "Our DFT code, HSE06 single point (12 atoms, 60 k-points): 1.9 min on 16 vCPUs (AMD EPYC).", "Our DFT code, r²SCAN DFPT permittivity and Born charges with their ground state (12 atoms, 36 k-points): 4.1 min on 16 vCPUs (AMD EPYC).", "Our DFT code, r²SCAN DFPT Γ-point phonons with their ground state (12 atoms, 36 k-points): 16 min on 16 vCPUs (AMD EPYC).", "pydefect, finite-size charge corrections, 15 runs: 2 to 4 s each on 4 vCPUs (Intel Xeon), summing to 35 s.", "Its runs, timed or not, include those on the perfect crystal, and any on an element, but not those behind its hull of competing phases."]}}